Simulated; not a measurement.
{"formula": "PtH14C10O4", "space_group": "P-1", "property": "spin–orbit splittings at the band edges", "method": {"name": "r²SCAN with spin–orbit coupling", "program": "dft", "known_error": "In our tests on 11 semiconductors with no atom heavier than tellurium, r²SCAN's split-off energies were typically 5% under the measured ones (in Carrier and Wei, arXiv:cond-mat/0403409), while its gaps are usually too narrow, and its spin splittings have had only one test against measurement (Sakano et al., arXiv:1205.3005)."}, "notes": ["The bands, and so the gap, were made self-consistent with spin–orbit coupling, with no atom moved.", "The crystal has an inversion, which with time reversal keeps every level twofold, so no band's spins are split.", "Coordinates of k are in the reciprocal axes of the conventional cell.", "The remaining notes are on the crystal's structure and ground state.", "In a crystal of molecules, the gap in r²SCAN+rVV10 was typically 35 to 45% narrower than by G₀W₀ in our tests.", "With spin–orbit coupling a gap in r²SCAN+rVV10 is usually too narrow, so it needn't be nearer the real one than the gap without."], "structure": {"cell": {"a": 5.68, "b": 6.811, "c": 7.897, "alpha": 80.48, "beta": 70.44, "gamma": 64.95}, "sites": [["Pt", "1a", 0, 0, 0], ["H", "2i", 0.117, 0.1274, 0.4933], ["H", "2i", 0.1615, 0.3722, 0.4049], ["H", "2i", 0.3525, 0.5733, 0.7752], ["H", "2i", 0.3837, 0.3881, 0.0727], ["H", "2i", 0.3665, 0.6739, 0.2958], ["H", "2i", 0.4446, 0.1226, 0.3705], ["H", "2i", 0.3572, 0.4178, 0.6124], ["C", "2i", 0.1898, 0.1781, 0.2073], ["C", "2i", 0.228, 0.201, 0.3806], ["C", "2i", 0.2799, 0.2862, 0.88], ["C", "2i", 0.2878, 0.2889, 0.0543], ["C", "2i", 0.4123, 0.4096, 0.7335], ["O", "2i", 0.0684, 0.0534, 0.2154], ["O", "2i", 0.1733, 0.1829, 0.829]], "relaxed_in": "r²SCAN+rVV10", "starting_structure": "a measured one from the Crystallography Open Database"}, "values": {"r²SCAN_gap_without_the_coupling_eV": 2.57, "r²SCAN_gap_with_the_coupling_eV": 2.46, "valence_top_at": "zone-boundary point k = (0.5, 0.5, 0)", "conduction_bottom_at": "near k = (0.21, 0.29, 0.33)", "valence_spin_splitting_meV": 0, "valence_spin_splitting_coefficient_α_eV_Å": 0, "conduction_spin_splitting_meV": 0, "conduction_spin_splitting_coefficient_α_eV_Å": 0}, "ground_state": {"method": "r²SCAN+rVV10", "program": "dft", "energy_above_hull_meV_per_atom": 189, "magnetic_order": "none"}, "notes_on_the_results": {"notes": ["Without the coupling, neither edge is a threefold level that lies clear of the other bands, so no split-off energy is given.", "The remaining notes are on the crystal's structure and ground state.", "Its volume ends 6% smaller than in the measured structure from which it began. The calculation leaves out thermal and zero-point expansion."]}, "run_times": {"this_property": ["r²SCAN single point, 2 runs (29 atoms): 5 s (48 k-points) and 12 s (168 k-points) on 16 vCPUs (AMD EPYC).", "r²SCAN single point with band energies, 4 runs (29 atoms, 48 k-points): from 6 s (bands at 15 k-points) to 9 s (bands at 156 k-points) on 16 vCPUs (AMD EPYC), summing to 29 s.", "r²SCAN+SOC single point with band energies (29 atoms, 48 k-points, with a search for the band edges over many further k-points): 14 s on 16 vCPUs (AMD EPYC).", "Together these used 16 vCPU-minutes."]}}